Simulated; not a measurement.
{"formula": "EuCu", "space_group": "Pm-3m", "property": "magnetic moments under pressure", "method": {"name": "r²SCAN, from cells of slightly less and more volume with the shape and atoms relaxed, at 0 K", "program": "dft", "known_error": "In our tests of r²SCAN on three strongly magnetic metals, the net moment's fall with pressure was within 12% of the measured one in two of them, but three times too small in YFe₂, and in 29 crystals whose d ln m/d ln V was 1 or more, another meta-GGA found no magnetic order in half, and typically differed by a factor of two in the rest."}, "notes": ["The remaining notes are on the crystal's structure and ground state.", "A real form can lie above another if it is made at high pressure or temperature. DFT can also misrank two forms, as r²SCAN puts rutile above anatase, and hcp Co above bcc.", "r²SCAN puts Eu's filled 4f levels too high, which narrows the gap of a compound of divalent Eu or closes it, and its volume can be 5% too small.", "r²SCAN can choose the wrong magnetic order in a metal."], "caution": "The crystal's structure or ground state is in some doubt; see the notes after the results.", "values": {"log_moment_slope_with_log_volume": 0.15, "hydrostatic_bulk_modulus_GPa": 41.4}, "structure": {"cell": {"a": 3.604}, "sites": [["Eu", "1a", 0, 0, 0], ["Cu", "1b", 0.5, 0.5, 0.5]], "relaxed_in": "r²SCAN", "starting_structure": "a calculated one from the Materials Project"}, "ground_state": {"method": "r²SCAN", "program": "dft", "energy_above_hull_meV_per_atom": 77, "magnetic_order": "ferromagnetic"}, "notes_on_the_results": {"notes": ["With 2% less and more volume (steps of 0.02 in ln V), and the shape and atoms relaxed, in the same magnetic order, the pressure changes by +0.86 and −0.79 GPa, which is a bulk modulus of 41.4 GPa.", "The integral of the spin density's size, which is 3.70 μB per atom, changes by −0.30% when squeezed and by +0.29% when stretched, so d ln m/d ln V is 0.15. The net moment changes by −0.020 and +0.020 μB per formula unit.", "The remaining notes are on the crystal's structure and ground state.", "The crystal lies 77 meV per atom above another structure of this formula, one from the Materials Project in space group Pnma."]}, "run_times": {"this_property": ["r²SCAN relaxation in a fixed cell, 3 runs (2 atoms, 4,394 k-points, spin-polarised, 1 step): 18 to 20 s each on 4 vCPUs (AMD EPYC), summing to 57 s."]}}